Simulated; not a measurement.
{"formula": "Cs2BaU2Se7", "space_group": "I4/mmm", "property": "magnetic ground state among collinear orders", "method": {"name": "r²SCAN+rVV10", "program": "dft", "known_error": "On compounds of Ce, Yb and the actinides in our tests, it told rightly whether a magnet has a net moment or is an antiferromagnet in 29 of 41, and gave moments to 30 of 43 that have no magnetic order. Its competing phases and elements may have used any of our builds. Put on one zero, their energies agreed within 0.13 meV per atom in nine of ten, but about one magnetic run in fifty ended in another state."}, "notes": ["The moments are spins alone, and a site's is that within a sphere whose radius is about 0.4 of its atom's shortest bond.", "A label such as Se2 counts that element's sites, in the structure's order.", "The values with spin–orbit coupling rest on a further run, with no atom moved and the spins started along c. All the others leave it out. A small change in an actinide's spin doesn't show that the coupling matters little.", "A partly filled 5f shell has several states in r²SCAN, and a calculation can end in one that is up to 0.1 eV per atom above the lowest, with another gap and another ranking of the magnetic orders.", "The moments on uranium are the spins alone, without the orbital moment, which opposes the spin and is usually as large or larger. The real moments on uranium, and their order, may be quite different, or they may vanish.", "The fillings of the 5f orbitals in these states weren't compared, so some of the difference between them may not be a coupling of the spins.", "r²SCAN puts the filled 5f levels of uranium too high and the empty ones too low, so the real gap may be much wider than r²SCAN's.", "With spin–orbit coupling a gap in r²SCAN+rVV10 is usually too narrow, so it needn't be nearer the real one than the gap without."], "caution": "Some of these results are doubtful; see the notes after them.", "structure": {"cell": {"a": 5.45, "c": 28.36}, "sites": [["Cs", "4e", 0, 0, 0.1844], ["Ba", "2a", 0, 0, 0], ["U", "4e", 0, 0, 0.4039], ["Se", "2b", 0, 0, 0.5], ["Se", "4e", 0, 0, 0.3125], ["Se", "8g", 0, 0.5, 0.0861]], "relaxed_in": "r²SCAN+rVV10", "starting_structure": "a calculated one from the Alexandria database"}, "values": {"magnetic_order": "antiferromagnetic", "kind_of_order_is_decided_in_this_method": true, "net_moment_μB_per_formula_unit": 0.0, "site_moments_μB": {"U": [1.29, -1.29], "Se2": [0.07, -0.07]}, "with_spin_orbit": {"sizes_of_spin_moments_μB": {"U": 1.17}}, "without_it_on_the_same_k_points": {"sizes_of_spin_moments_μB": {"U": 1.29}}, "list_of_orders": [{"order": "the ground state's order (spins opposed in all of the U–U pairs at 5.45 Å and half at 9.54 Å)", "energy_meV_per_magnetic_atom": -27}, {"order": "spins opposed in 3/5 of the U–U pairs at 5.45 Å and half at 9.54 Å", "energy_meV_per_magnetic_atom": -22}, {"order": "spins opposed in 1/5 of the U–U pairs at 5.45 Å and all at 9.54 Å", "energy_meV_per_magnetic_atom": -16.8}, {"order": "spins opposed in 1/5 of the U–U pairs at 5.45 Å and none at 9.54 Å", "energy_meV_per_magnetic_atom": -16.6}, {"order": "parallel spins", "energy_meV_per_magnetic_atom": 0}]}, "ground_state": {"method": "r²SCAN+rVV10", "program": "dft", "energy_above_hull_meV_per_atom": 21}, "notes_on_the_results": {"notes": ["By their coarse meshes of k-points, the list's energies can be several meV off.", "Spins are opposed in all of the U–U pairs at 5.45 Å and in none at 7.71 Å. The pairs that Se bridges at over 140° are U–Se–U at 5.45 Å (168 to 180°), all opposed.", "This is the lowest state found from nine collinear starts. The list's distances and energies, per U, are from rougher runs with fewer k-points, on the structure relaxed from parallel spins. With the full k-points, and relaxed only where that promised a gain, this state lies 27 meV per U below parallel spins. Relaxing this order promised next to no gain, so its structure is the one to which the parallel start relaxed. The list leaves out further states, from −12.5 up.", "The ground state's band edges weren't searched for again with spin–orbit coupling, so its gap with that may be too wide."]}}